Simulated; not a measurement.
{"formula": "Ge3TeSe2", "space_group": "P3m1", "property": "point defect", "of": {"defect": "Co on Ge's site", "site": ["Ge", "1b", "1/3", "2/3", 0.323]}, "method": {"name": "r²SCAN+rVV10 supercell at one k-point, searched from several starting structures in PBEsol, corrected for its size, and set against HSE06's band edges", "program": "VASP 6.6.1, with our DFT code for the band edges and the permittivity, and pydefect 0.10.1 for the correction", "known_error": "Twenty-nine levels of Ti to Cu, nearly all in tetrahedral semiconductors, were 0.2 eV from measured ones on average, but both in gaps of over 3.5 eV were 0.8 too high; formation energies were 0.5 eV off for Schottky and Frenkel pairs, nearly all in halides, and a like calculation of neutral oxygen vacancies was 0.8 eV off."}, "notes": ["Charges from +3 to −1 were calculated, in a supercell of 54 atoms whose images lie 12.0 Å apart. There, at one mean-value k-point, away from Γ, VASP relaxed 30 defect structures with PBEsol, and then, with r²SCAN+rVV10, the best at each charge that the defect held. A relaxation stops, often at its first step in the second functional, once it is predicted to gain under 4 meV more in the first or 8 meV in the second, and that gain is counted. One that runs out of steps may have up to 50 meV left. The size correction (after Kumagai and Oba) uses a static permittivity of 35 to 99 by axis. Of three sites it is on the one that is lowest at a charge of +1, by 0.36 and 0.44 eV in PBEsol. Its other charges were started only there, and on another site its levels may differ.", "Where Co has a partly filled d or f shell, its levels are less sure, since r²SCAN misplaces such a shell.", "The remaining notes are on the crystal's structure and ground state.", "Without spin–orbit coupling, a narrow gap in r²SCAN+rVV10 of a compound of Sb, Te, Hg or Tl can be too wide as well as too narrow.", "With spin–orbit coupling a gap in r²SCAN+rVV10 is usually too narrow, so it needn't be nearer the real one than the gap without."], "caution": "Some of these results are doubtful; see the notes after them.", "structure": {"cell": {"a": 4.007, "c": 10.456}, "sites": [["Ge", "1a", 0, 0, 0], ["Ge", "1b", "1/3", "2/3", 0.323], ["Ge", "1c", "2/3", "1/3", 0.6801], ["Te", "1a", 0, 0, 0.4702], ["Se", "1b", "1/3", "2/3", 0.8038], ["Se", "1c", "2/3", "1/3", 0.1246]], "relaxed_in": "r²SCAN+rVV10", "starting_structure": "a calculated one from the Open Quantum Materials Database"}, "values": {"host_band_gap_eV": 0.69, "stable_charges": [0, -1], "transition_levels": [{"charges": "0/-1", "above_valence_band_eV": 0.16, "below_conduction_band_eV": 0.54}], "formation_energy_with_fermi_level_at_valence_band_top_eV": {"+3": 2.02, "+2": 1.46, "+1": 1.23, "0": 1.1, "-1": 1.26}, "formation_energy_with_fermi_level_in_mid_gap_eV": 0.91, "growth_for_these_energies": {"favours_the_defect": "most", "chemical_potentials_from_elements_at_0_K_eV": {"Co": -0.63, "Ge": -0.07}, "in_equilibrium_with": ["the phases into which the crystal would decompose, in its place", "solid GeSe from Alexandria", "solid GeSe₂ from the Materials Project", "solid Co₂Ge₃Se₃ from the Materials Project"]}, "unpaired_electrons": {"0": 3, "-1": 2}, "capture_of_a_carrier": {"charge_before": 0, "captures": "electron", "zero_phonon_line_eV": 0.54, "relaxation_energy_eV": 0.09, "mean_phonon_energy_meV": null, "huang_rhys_factor": null, "classical_barrier_to_nonradiative_capture_eV": null, "emission_peak_if_radiative_eV": 0.45, "emission_width_at_300_K_eV": 0.16}}, "ground_state": {"method": "r²SCAN+rVV10", "program": "our DFT code", "energy_above_hull_meV_per_atom": 55, "magnetic_order": "none"}, "notes_on_the_results": {"notes": ["Aligned by the mean electrostatic potential, HSE06's valence-band top lies 0.06 eV below r²SCAN+rVV10's, and its conduction-band bottom 0.09 eV above r²SCAN+rVV10's, whose gap is 0.54 eV with the supercell's settings. These values leave out spin–orbit coupling, which narrows the ground state's gap by 0.12 eV. Unless it is said below, a deep level stays put while those edges move, so its depth changes by that edge's shift.", "No positive state was found to be stable in the gap (though the crossing (+1/0) lies only 0.13 eV inside the valence band).", "At a charge of 0, with three unpaired electrons and 84% of the atoms' spin on one Co, it has 3 Te at 2.67 Å and 3 Se at 2.83 to 3.07 Å, where Ge had 3 Te at 2.78 Å and 3 Se at 3.11 Å. At a charge of −1, with two unpaired electrons and 94% of the atoms' spin on one Co, it has 3 Te at 2.58 to 2.65 Å and 3 Se at 2.85 to 3.21 Å, where Ge had 3 Te at 2.78 Å and 3 Se at 3.11 Å.", "These energies put the crystal 55 meV per atom above its competing phases of other formulas, so it is taken as level with them, which narrows the chemical potentials' range or fixes them.", "At a charge of 0 the defect can capture an electron from the conduction-band bottom, which frees 0.54 eV. The atoms then move, by 3.7 amu^½ Å in mass-weighted distance, and give 0.09 eV to phonons, so the emission peaks at 0.45 eV. Of that relaxation, 0.04 eV is the correction for the cell's size, mostly for the ions' polarisation beyond it. The motion and its forces are only those within the cell. They relax too little within the cell for the phonons' energy to be told from noise, but by a classical estimate the band is 0.16 eV wide at half its height at 300 K. As it came, that energy is 17 meV, for a Huang–Rhys factor of 5.3, which is only for information. The two states' parabolas cross 0.54 eV up, which is the classical barrier to capture without light. Any error in HSE06's gap passes into these energies. This isn't the light of a transition within Co's own d or f shells, which wasn't calculated. With so little relaxation the barrier can't be told from noise either. In our tests in GaN, this method's emission peaks were 0.15 to 0.9 eV too low.", "No growth is in equilibrium with so unstable a crystal. Its own atoms' chemical potentials are on average 0.06 eV higher than those that are used, and one element's may be many times that, which would shift the formation energies, but not the levels.", "At a charge of +3, +2 and +1, where it isn't stable, the last carriers may be the band's own, which only so small a cell holds near the defect. Only the nearest neighbours are listed, so longer bonds may be left out."]}, "run_times": {"this_property": ["Our DFT code, r²SCAN single point, 2 runs (6 atoms): 5 s (72 k-points) and 8 s (243 k-points) on 4 vCPUs.", "Our DFT code, r²SCAN single point with band energies (6 atoms, 192 k-points, bands at 124 k-points): 11 s on 16 vCPUs (Intel Xeon).", "Our DFT code, r²SCAN single point with band energies, 2 runs (6 atoms, 192 k-points): 6 s (bands at 15 k-points) and 14 s (bands at 39 k-points) on 4 vCPUs.", "Our DFT code, HSE06 single point with band energies, 2 runs (6 atoms, 144 k-points): 58 s (bands at 1 k-point) and 1.9 min (bands at 5 k-points) on 16 vCPUs.", "Our DFT code, r²SCAN single point with band energies (6 atoms, 144 k-points, bands at 4 k-points): 9 s on 4 vCPUs (Intel Xeon Platinum 8488C).", "Our DFT code, r²SCAN DFPT Γ-point phonons, permittivity and Born charges with their ground state (6 atoms, 243 k-points, 1,125-point k-mesh for the density and further k-points of its own for the field's response): 12 min on 4 vCPUs (Intel Xeon Platinum 8488C).", "pydefect, finite-size charge corrections, 37 runs: 2 to 3 s each on 4 vCPUs, summing to 83 s.", "Its runs, timed or not, include those on the perfect crystal, and any on an element, but not those behind its hull of competing phases."]}}